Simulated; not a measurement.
{"formula": "Gd2AgSi3", "space_group": "Imm2", "property": "magnetic ground state among collinear orders", "method": {"name": "r²SCAN", "program": "dft", "known_error": "On compounds whose moments are Gd's in our tests, it told rightly whether a magnet has a net moment or is an antiferromagnet in 74 of 88, and gave a net moment to 14 of the 68 antiferromagnets. Its competing phases and elements may have used any of our builds. Put on one zero, their energies agreed within 0.13 meV per atom in nine of ten, but about one magnetic run in fifty ended in another state."}, "notes": ["The moments are spins alone, and a site's is that within a sphere whose radius is about 0.4 of its atom's shortest bond.", "A label such as Gd1 counts that element's sites, in the structure's order.", "r²SCAN can choose the wrong magnetic order in a metal."], "caution": "Some of these results are doubtful; see the notes after them.", "values": {"magnetic_order": "antiferromagnetic", "kind_of_order_is_decided_in_this_method": true, "net_moment_μB_per_formula_unit": 0.0, "site_moments_μB": {"Gd1": [7.14, -7.14], "Gd2": [7.1, -7.1], "Si2": [0.04, -0.04]}, "list_of_orders": [{"order": "the ground state's order (spins opposed in all of the Gd1–Gd2 pairs at 3.89 Å, none of the Gd1–Gd1 pairs at 4.24 Å and none of the Gd1–Gd2 pairs at 4.37 Å)", "energy_meV_per_magnetic_atom": -14.0}, {"order": "spins opposed in none of the Gd1–Gd2 pairs at 3.89 Å, all of the Gd1–Gd1 pairs at 4.24 Å and half of the Gd1–Gd2 pairs at 4.37 Å", "energy_meV_per_magnetic_atom": -11.6}, {"order": "spins opposed in all of the Gd1–Gd2 pairs at 3.89 Å, none of the Gd1–Gd1 pairs at 4.24 Å and all of the Gd1–Gd2 pairs at 4.37 Å", "energy_meV_per_magnetic_atom": -10.6}, {"order": "parallel spins", "energy_meV_per_magnetic_atom": 0}]}, "structure": {"cell": {"a": 4, "b": 4.237, "c": 14.332}, "sites": [["Gd", "2a", 0, 0, 0], ["Gd", "2b", 0, 0.5, 0.2672], ["Ag", "2a", 0, 0, 0.5953], ["Si", "2a", 0, 0, 0.4264], ["Si", "2b", 0, 0.5, 0.678], ["Si", "2b", 0, 0.5, 0.8391]], "relaxed_in": "r²SCAN", "starting_structure": "a calculated one, made by putting other elements into a structure from the Materials Project or the Crystallography Open Database and relaxing it with the learned potential PET-OMat"}, "ground_state": {"method": "r²SCAN", "program": "dft", "energy_above_hull_meV_per_atom": 0}, "notes_on_the_results": {"notes": ["By their coarse meshes of k-points, the list's energies can be several meV off.", "Spins are opposed in all of the Gd1–Gd2 pairs at 3.89 Å and in none of the Gd1–Gd1 pairs at 4.00 Å. The spins form (001) layers 3.3 to 3.8 Å apart, two up and two down.", "This is the lowest state found from nine collinear starts. The list's distances and energies, per Gd, are from rougher runs with fewer k-points, on the structure relaxed from parallel spins. With the two compared states relaxed and with the full k-points, this state lies 11.1 meV per Gd below parallel spins. The list leaves out further states, from −10.1 up."]}}